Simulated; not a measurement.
{"material": "amorphous SiO₂/largely crystalline HfO₂ with an oxide layer of 50% Ac and 50% P", "family": "dipole layers between amorphous silica and largely crystalline hafnia", "design": {"dopant": "P", "codopant": "Ac", "share": 50}, "added_cations_1e14_per_cm2": {"Ac": 3.63, "P": 3.63}, "method": "Learned potentials made this structure. NEP89 quenched the two films, and PET-MAD relaxed them, and then, with every mass set to 25 u, melted the middle of the stack at 5000 K, held it at 3200 K for 4.5 ps, cooled it to 1400 K in 9 ps and then to 100 K, and relaxed it. r²SCAN at 500 eV (PAW, Γ point, dipole correction) then relaxed it for up to 12 steps, towards 0.12 eV/Å. Atoms tagged 0 stayed where the potentials put them, and those tagged 2 moved as one body. The undoped stacks' and crystalline oxides' values were calculated beforehand in the DFT code, with the same PAW files. A threshold shift is the vacuum step of a blank, which is the same stack with a layer of HfO₂, less this stack's. In trials with P alone, no chain of bonds joined the silica to the hafnia in 3 of 16 cells. The shift of such a cell is that of two separate faces with the oxide between them, and not of a bonded gate stack.", "check_against_measurements": "This method missed its check: for six elements, differences between mean shifts were 0.32 V off, where 0.25 was allowed and predicting no change gives 0.44. That supports a large change's direction, and not its size. The other quantities are unchecked. No measured shift was compared for Ac. No measured shift was compared for P.", "limits": "There is no silicon channel, gate metal or fixed charge, and the layer was put at the interface by hand. The potentials have no explicit long-range electrostatics. PET-MAD's energies favour large dipoles more than r²SCAN's do, so it probably exaggerates differences between layers. The slab's free faces can set its gap. The melt's height is fixed by an assumed volume for each oxide, which the added thickness mostly repeats.", "note": "This is one small glass. Its step scatters from glass to glass by 0.6 to 1.2 V, depending on the layer, so only the mean of many is a prediction. A state's shares are as the DFT code divides it among the atoms, and another division would give other shares.", "zero_of_the_shifts": "The blank only adds HfO₂ to HfO₂, which should shift nothing, yet its vacuum step lies 0.26 ± 0.05 V from that of the stack with no layer, for an unknown cause. So the zero of these shifts is unsure by about that much, and those from the blank were mostly more negative than the measured ones.", "threshold_shift_of_all_cells_V": {"mean": -0.328, "standard_error": 0.091, "cells": 127, "mean_from_the_stack_with_no_layer": -0.067}, "r2SCAN": {"vacuum_step_hafnia_less_silica_eV": -1.092, "slab_gap_eV": 4.385, "highest_filled_state_shares": {"Si": 0.0, "O": 0.96, "Hf": 0.01, "Ac": 0.01, "P": 0.02}, "lowest_empty_state_shares": {"Si": 0.0, "O": 0.4, "Hf": 0.6, "Ac": 0.0, "P": 0.0}, "threshold_shift_V": -0.692, "largest_force_left_eV_per_angstrom": 0.188, "dopants": {"Ac": {"effective_coordination_number": 5.39, "oxygen_bond_angstrom": 2.521, "share_of_its_oxygens_on_Si": 0.22, "share_of_its_oxygens_on_Hf": 0.39}, "P": {"effective_coordination_number": 3.89, "oxygen_bond_angstrom": 1.541, "share_of_its_oxygens_on_Si": 0.0, "share_of_its_oxygens_on_Hf": 0.47}}, "Si_O_Si_bridges": 46, "oxygens_on_one_Si": 4, "O_O_bonds": 0}, "structure_from_the_learned_potentials": {"cell_angstrom": [10.5, 10.5, 30.0], "elements": "Si Si Si O O Si O Si O O O O O Si O Si O Si O O O Si O O Si O O O O O Si Si Si O Si Si O Si O O O O Si O Si O O O O O Si Si O O O Si Si O O O Si O O Si O O O O O O O O O O Hf O Hf Hf Hf O O Hf O O O O O O Hf Hf O Hf Hf O O Hf Hf O O Hf Hf Hf O O O Hf O Hf O Hf Hf O O O O O Hf O O Hf O O O O O O O O O O Hf O O O O O Hf O O Hf O O O Hf O Ac P O O P O O O Ac O O O O O O O P O Ac P O Ac O", "tags": "011111111000010101011101111100100011001111100111110000000001000010010111211122221121122112212122121221212111221211121122111121211211222121222221111111111111111111111111", "positions_angstrom": [[6.223, 4.49, 6.482], [6.275, 4.582, 9.563], [8.32, 2.528, 10.663], [4.163, 3.045, 12.169], [10.446, 5.845, 11.541], [1.294, 5.674, 10.632], [1.007, 4.92, 9.262], [9.871, 7.269, 12.171], [0.043, 7.323, 13.632], [4.187, 0.811, 5.831], [7.568, 8.087, 5.933], [6.368, 3.982, 8.01], [7.666, 4.291, 5.734], [4.617, 7.435, 12.278], [9.73, 7.758, 7.414], [4.644, 1.47, 11.99], [4.166, 2.169, 8.025], [7.655, 1.155, 13.173], [9.373, 4.705, 7.668], [8.554, 2.182, 12.233], [3.618, 0.46, 12.722], [2.552, 9.732, 12.755], [4.89, 8.663, 6.286], [8.274, 7.46, 12.332], [7.437, 8.589, 13.185], [6.826, 6.087, 9.978], [6.711, 9.134, 10.424], [7.913, 10.079, 12.727], [3.679, 10.112, 8.125], [10.27, 10.38, 7.142], [7.283, 10.292, 9.368], [9.988, 9.17, 8.155], [6.169, 7.696, 6.742], [6.127, 0.39, 8.307], [6.235, 7.632, 9.915], [3.985, 4.524, 11.557], [9.416, 6.224, 5.384], [9.2, 7.764, 5.879], [9.601, 3.211, 9.921], [2.363, 4.819, 11.529], [3.3, 8.164, 12.933], [10.332, 8.402, 11.092], [1.255, 8.603, 10.314], [8.571, 9.499, 8.832], [10.389, 3.931, 8.681], [4.791, 7.542, 10.678], [7.89, 1.115, 10.038], [7.079, 3.56, 10.51], [1.95, 7.122, 10.344], [8.079, 1.356, 14.708], [9.216, 4.729, 6.038], [3.746, 9.859, 6.505], [6.428, 7.874, 8.365], [5.076, 3.48, 5.876], [2.205, 9.547, 5.964], [0.645, 10.102, 5.808], [0.906, 2.618, 6.139], [0.977, 9.071, 8.776], [0.717, 1.18, 5.336], [4.717, 4.609, 10.122], [3.995, 2.358, 6.405], [5.842, 6.102, 6.444], [2.51, 2.918, 6.013], [4.596, 0.791, 8.788], [4.61, 1.061, 10.393], [0.59, 2.769, 7.759], [10.373, 3.712, 5.462], [2.12, 9.649, 11.162], [10.183, 8.895, 5.113], [5.88, 8.101, 13.017], [6.093, 1.399, 12.694], [4.407, 5.799, 12.588], [9.844, 4.628, 23.065], [2.954, 5.506, 19.473], [8.035, 4.746, 19.642], [9.533, 6.22, 18.971], [1.095, 0.493, 23.358], [6.344, 8.402, 24.454], [2.84, 3.155, 24.457], [6.344, 9.876, 23.065], [0.918, 6.019, 20.99], [9.883, 2.215, 20.7], [6.343, 1.903, 22.872], [1.252, 3.347, 20.557], [4.62, 8.505, 21.051], [4.592, 1.859, 24.83], [1.094, 1.864, 24.83], [4.658, 0.784, 21.247], [6.41, 2.146, 20.772], [9.844, 3.157, 24.457], [2.845, 9.878, 23.071], [9.859, 7.501, 20.752], [6.341, 3.154, 24.456], [6.36, 6.096, 19.219], [1.094, 7.112, 24.83], [9.847, 8.406, 24.459], [4.582, 10.059, 19.638], [2.844, 1.906, 22.871], [6.473, 0.868, 19.266], [4.594, 0.492, 23.356], [4.591, 5.74, 23.35], [8.141, 10.026, 19.464], [6.347, 7.152, 22.868], [4.677, 5.99, 21.199], [8.09, 1.859, 24.828], [1.158, 9.967, 19.541], [6.53, 3.493, 19.123], [2.795, 2.131, 20.825], [8.095, 7.109, 24.824], [1.093, 5.745, 23.354], [6.315, 7.45, 20.772], [1.09, 4.306, 24.883], [8.109, 3.293, 21.094], [9.008, 7.264, 16.695], [9.728, 3.684, 19.197], [4.592, 4.3, 24.878], [0.994, 4.916, 19.089], [9.888, 8.922, 19.259], [9.85, 1.908, 22.873], [2.844, 8.404, 24.457], [3.577, 7.781, 17.023], [4.51, 3.24, 20.66], [8.143, 6.034, 21.211], [8.147, 0.769, 21.195], [8.092, 4.301, 24.879], [8.057, 8.551, 20.936], [9.846, 9.878, 23.07], [6.275, 8.82, 19.094], [4.311, 3.996, 17.518], [6.343, 4.626, 23.065], [2.822, 7.274, 20.696], [9.773, 0.948, 19.128], [4.595, 7.107, 24.823], [2.842, 7.155, 22.87], [9.854, 7.158, 22.871], [1.026, 0.806, 21.204], [8.092, 5.74, 23.352], [1.123, 8.551, 21.047], [2.841, 4.628, 23.068], [8.094, 0.49, 23.357], [4.596, 9.549, 24.882], [8.092, 9.55, 24.882], [1.096, 9.554, 24.887], [4.81, 4.779, 19.408], [1.477, 7.077, 18.401], [6.145, 8.663, 16.632], [3.058, 3.427, 16.86], [8.135, 4.969, 17.378], [2.938, 8.872, 19.407], [4.569, 0.935, 16.348], [7.992, 10.147, 17.304], [7.73, 8.545, 14.757], [5.714, 1.93, 16.355], [10.106, 9.173, 15.419], [1.4, 9.809, 13.829], [2.822, 0.855, 19.342], [1.451, 9.4, 17.414], [0.109, 5.232, 16.996], [4.633, 0.018, 17.592], [3.262, 1.868, 16.463], [4.626, 10.457, 15.212], [9.317, 5.954, 17.364], [2.722, 4.15, 15.567], [2.017, 6.065, 14.302], [2.083, 7.956, 17.288], [1.922, 3.448, 17.87], [7.889, 2.054, 17.046], [1.386, 7.513, 15.944]]}, "structure_after_r2SCAN": {"cell_angstrom": [10.5, 10.5, 30.0], "elements": "Si Si Si O O Si O Si O O O O O Si O Si O Si O O O Si O O Si O O O O O Si Si Si O Si Si O Si O O O O Si O Si O O O O O Si Si O O O Si Si O O O Si O O Si O O O O O O O O O O Hf O Hf Hf Hf O O Hf O O O O O O Hf Hf O Hf Hf O O Hf Hf O O Hf Hf Hf O O O Hf O Hf O Hf Hf O O O O O Hf O O Hf O O O O O O O O O O Hf O O O O O Hf O O Hf O O O Hf O Ac P O O P O O O Ac O O O O O O O P O Ac P O Ac O", "tags": "011111111000010101011101111100100011001111100111110000000001000010010111211122221121122112212122121221212111221211121122111121211211222121222221111111111111111111111111", "positions_angstrom": [[6.223, 4.49, 6.482], [6.313, 4.589, 9.558], [8.345, 2.524, 10.631], [4.221, 3.052, 12.147], [10.528, 5.815, 11.457], [1.38, 5.676, 10.549], [1.044, 4.919, 9.188], [9.951, 7.227, 12.113], [0.061, 7.18, 13.591], [4.187, 0.811, 5.831], [7.568, 8.087, 5.933], [6.368, 3.982, 8.01], [7.666, 4.291, 5.734], [4.682, 7.396, 12.312], [9.73, 7.758, 7.414], [4.718, 1.484, 11.979], [4.166, 2.169, 8.025], [7.743, 1.088, 13.077], [9.373, 4.705, 7.668], [8.64, 2.147, 12.169], [3.702, 0.488, 12.719], [2.672, 9.726, 12.686], [4.89, 8.663, 6.286], [8.345, 7.416, 12.134], [7.554, 8.523, 13.063], [6.896, 6.08, 9.936], [6.704, 9.142, 10.402], [7.9, 10.031, 12.571], [3.679, 10.112, 8.125], [10.27, 10.38, 7.142], [7.28, 10.296, 9.358], [9.988, 9.17, 8.155], [6.169, 7.696, 6.742], [6.127, 0.39, 8.307], [6.275, 7.617, 9.918], [4.046, 4.528, 11.54], [9.416, 6.224, 5.384], [9.2, 7.764, 5.879], [9.63, 3.22, 9.917], [2.413, 4.785, 11.452], [3.422, 8.228, 12.863], [10.468, 8.403, 11.121], [1.354, 8.61, 10.291], [8.571, 9.499, 8.832], [10.389, 3.931, 8.681], [4.862, 7.493, 10.702], [7.903, 1.136, 9.971], [7.114, 3.564, 10.501], [2.031, 7.116, 10.246], [8.307, 1.243, 14.563], [9.216, 4.729, 6.038], [3.746, 9.859, 6.505], [6.428, 7.874, 8.365], [5.076, 3.48, 5.876], [2.205, 9.547, 5.964], [0.645, 10.102, 5.808], [0.906, 2.618, 6.139], [0.977, 9.071, 8.776], [0.717, 1.18, 5.336], [4.76, 4.618, 10.095], [3.995, 2.358, 6.405], [5.842, 6.102, 6.444], [2.51, 2.918, 6.013], [4.596, 0.791, 8.788], [4.652, 1.074, 10.38], [0.59, 2.769, 7.759], [10.373, 3.712, 5.462], [2.258, 9.664, 11.074], [10.183, 8.895, 5.113], [6.008, 7.953, 13.06], [6.185, 1.44, 12.649], [4.451, 5.761, 12.58], [10.37, 4.306, 22.87], [3.451, 5.228, 19.353], [8.549, 4.402, 19.446], [10.061, 5.828, 18.631], [1.621, 0.17, 23.162], [6.87, 8.079, 24.259], [3.366, 2.832, 24.262], [6.87, 9.553, 22.87], [1.383, 5.681, 20.787], [10.412, 1.865, 20.5], [6.87, 1.58, 22.677], [1.792, 3.011, 20.36], [5.135, 8.187, 20.888], [5.118, 1.536, 24.635], [1.62, 1.541, 24.635], [5.167, 0.45, 21.048], [6.912, 1.814, 20.571], [10.37, 2.834, 24.262], [3.371, 9.556, 22.876], [10.345, 7.169, 20.549], [6.867, 2.831, 24.261], [6.856, 5.762, 19.037], [1.62, 6.789, 24.635], [10.373, 8.083, 24.264], [5.07, 9.717, 19.433], [3.37, 1.583, 22.676], [6.983, 0.547, 19.076], [5.12, 0.169, 23.161], [5.118, 5.417, 23.155], [8.648, 9.69, 19.23], [6.873, 6.829, 22.673], [5.215, 5.664, 21.023], [8.616, 1.536, 24.633], [1.659, 9.596, 19.324], [7.012, 3.173, 18.96], [3.304, 1.768, 20.632], [8.621, 6.786, 24.628], [1.619, 5.422, 23.159], [6.829, 7.131, 20.564], [1.616, 3.983, 24.688], [8.625, 2.959, 20.891], [9.15, 6.945, 16.529], [10.256, 3.348, 19.009], [5.118, 3.977, 24.683], [1.504, 4.61, 18.952], [10.388, 8.534, 19.043], [10.376, 1.585, 22.678], [3.371, 8.081, 24.262], [4.073, 7.458, 16.79], [4.994, 2.91, 20.458], [8.69, 5.711, 20.996], [8.676, 0.443, 20.989], [8.618, 3.978, 24.684], [8.564, 8.224, 20.738], [10.372, 9.555, 22.875], [6.761, 8.498, 18.916], [4.693, 3.706, 17.366], [6.869, 4.303, 22.87], [3.376, 6.965, 20.55], [10.364, 0.572, 18.971], [5.121, 6.784, 24.628], [3.369, 6.832, 22.675], [10.38, 6.835, 22.676], [1.562, 0.466, 21.031], [8.619, 5.418, 23.157], [1.622, 8.203, 20.845], [3.367, 4.305, 22.873], [8.62, 0.167, 23.162], [5.122, 9.226, 24.686], [8.618, 9.227, 24.687], [1.622, 9.231, 24.692], [5.296, 4.454, 19.216], [1.954, 6.524, 17.912], [6.498, 8.275, 16.407], [3.47, 3.136, 16.649], [8.526, 4.563, 17.21], [3.443, 8.471, 19.213], [4.994, 0.655, 16.182], [8.536, 9.859, 17.151], [8.052, 8.447, 14.578], [6.079, 1.699, 16.228], [10.435, 8.984, 15.366], [1.476, 9.854, 13.705], [3.314, 0.49, 19.15], [1.925, 8.955, 17.236], [0.298, 4.987, 16.321], [5.091, -0.293, 17.409], [3.652, 1.562, 16.326], [5.05, 10.208, 15.028], [9.627, 5.626, 17.056], [3.165, 3.837, 15.342], [1.636, 5.369, 14.238], [2.564, 7.544, 16.931], [2.278, 3.216, 17.606], [8.282, 1.812, 16.878], [1.934, 7.253, 15.531]]}, "run_times": ["melt and quench of 2 cells with the learned potential PET-MAD, 64 runs (168 atoms): 2,144 to 7,727 s each on 4 vCPUs (AMD EPYC, Intel Xeon).", "r²SCAN relaxation, 127 runs (168 atoms): 392 to 2,006 s each on 16 vCPUs (AMD EPYC, Intel Xeon).", "HSE06 single point, 4 runs (168 atoms): 931 to 1,715 s each on 16 vCPUs (AMD EPYC, Intel Xeon)."]}